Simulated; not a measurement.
{"formula": "C10H26IKN2O6", "space_group": "P-1", "property": "refractive index and optical absorption", "method": {"name": "r²SCAN+rVV10 by independent particles, moved to HSE06's gap, without excitons, local fields, phonons or spin–orbit coupling", "program": "dft", "known_error": "In our tests on 54 crystals with direct gaps over 1.2 eV, it missed the refractive index measured below the gap by 3% on average, while Abbe numbers were about a quarter too high, and absorption near the edge was often only half the measured."}, "notes": ["Local fields would lower the index and the absorption most for light polarised perpendicular to its chains. If p, d or f levels of I form a band edge, spin–orbit coupling mixes them, which can brighten a weak or forbidden transition, though not one that parity forbids, and can shrink the spread between polarisations.", "Coordinates of k are in the reciprocal axes of the conventional cell.", "The remaining notes are on the crystal's structure and ground state.", "The gap in r²SCAN+rVV10 is typically 20 to 30% too narrow, by our tests.", "With spin–orbit coupling a gap in r²SCAN+rVV10 is usually too narrow, so it needn't be nearer the real one than the gap without."], "caution": "Some of these results are doubtful; see the notes after them.", "structure": {"cell": {"a": 5.646, "b": 5.546, "c": 13.739, "alpha": 84.82, "beta": 82.92, "gamma": 75.9}, "sites": [["K", "1a", 0, 0, 0], ["C", "2i", 0.2778, 0.6183, 0.7755], ["C", "2i", 0.3339, 0.3225, 0.6487], ["C", "2i", 0.3391, 0.7208, 0.2436], ["C", "2i", 0.4133, 0.3746, 0.3638], ["C", "2i", 0.4142, 0.917, 0.1683], ["O", "2i", 0.2579, 0.5121, 0.042], ["O", "2i", 0.2319, 0.0926, 0.1511], ["O", "2i", 0.3697, 0.1072, 0.869], ["N", "2i", 0.4623, 0.4598, 0.7058], ["H", "2i", 0.1503, 0.7515, 0.7323], ["H", "2i", 0.1828, 0.4988, 0.8241], ["H", "2i", 0.3511, 0.4556, 0.9811], ["H", "2i", 0.1995, 0.4593, 0.6095], ["H", "2i", 0.2106, 0.8153, 0.302], ["H", "2i", 0.2446, 0.2034, 0.7002], ["H", "2i", 0.2797, 0.4903, 0.4148], ["H", "2i", 0.2473, 0.6108, 0.2057], ["H", "2i", 0.2525, 0.3542, 0.0809], ["H", "2i", 0.3732, 0.7163, 0.8171], ["H", "2i", 0.3207, 0.2758, 0.3213], ["H", "2i", 0.4703, 0.2125, 0.5968], ["H", "2i", 0.4475, 0.7558, 0.5969], ["I", "1b", 0, 0, 0.5]], "relaxed_in": "r²SCAN+rVV10", "starting_structure": "a measured one from the Crystallography Open Database"}, "values": {"refractive_index_at_long_wavelengths": 1.62, "electronic_permittivity": 2.62, "refractive_index_at_589_nm": 1.64, "refractive_index_at_589_nm_by_polarisation": {"at 44° from c": 1.59, "at 46° from c": 1.64, "at 39° from a": 1.68}, "birefringence_at_long_wavelengths": 0.085, "birefringence_at_589_nm": 0.09, "abbe_number": 46, "onset_of_direct_absorption_at_1_per_μm_eV": 5.99, "onset_above_band_gap_eV": 0.04, "onset_of_direct_absorption_at_10_per_μm_eV": 6.64, "direct_absorption_at_589_nm_per_μm": 0, "efficiency_of_an_ideal_solar_cell_0.5_μm_thick_by_direct_absorption_percent": 0.0}, "ground_state": {"method": "r²SCAN+rVV10", "program": "dft", "energy_above_hull_meV_per_atom": 115, "magnetic_order": "none"}, "notes_on_the_results": {"notes": ["Every transition is moved up by 0.84 eV, which makes the least direct gap 5.95 eV, as in HSE06. That is also its band gap.", "The transition across r²SCAN+rVV10's least direct gap, at the zone-boundary point k = (0, 0.5, 0), is weak: its Kane energy 2|p|²/m is 0.14 eV, as a mean over polarisations. The first transition at that point whose mean Kane energy is 1 eV or more lies 0.97 eV higher.", "Some polarisation reaches 1 per μm at 5.95 eV, and at 6.09 eV all of them do, a spread of 0.14 eV. The first polarisation lies at 13° from c and the last at 35° from a, 75° apart.", "Up to 13 eV, the mean ε₂, smoothed, has peaks of 2.9 at 7.5 eV, 2.2 at 8.8 eV and 1.4 at 9.8 eV.", "Spin–orbit coupling, which is left out, narrows the least direct gap by 0.28 eV, and may move the onsets by as much.", "The onsets share the error of HSE06's gap. In our tests on crystals other than halides to which it gave 4 to 6 eV, HSE06 missed 14 measured band gaps by 0.4 eV on average, nearly always too narrow, and 28 edges of absorption by as much, either way.", "The remaining notes are on the crystal's structure and ground state.", "The crystal's relaxation moved far from the starting structure.", "Its volume ends 6% smaller than in the measured structure from which it began. The calculation leaves out thermal and zero-point expansion."]}, "run_times": {"this_property": ["HSE06 single point with band energies (46 atoms, 16 k-points, bands at 4 k-points): 24 s on 16 vCPUs (AMD EPYC).", "r²SCAN+rVV10 single point with independent-particle optics, 2 runs (46 atoms, 50 k-points): 15 s (1 k-point for the optics, 73 empty bands) and 4.2 min (105 empty bands) on 16 vCPUs (AMD EPYC).", "Together these used 77 vCPU-minutes."]}}